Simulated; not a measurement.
{"formula": "V2Mn2Ga", "space_group": "I4mm", "property": "magnetic ordering temperature, exchange couplings and magnons", "method": {"name": "r²SCAN linear response, with a classical Monte Carlo", "program": "The DFT code and UppASD 6.0.2"}, "notes": ["The spins are turned slightly, with all the electrons free to relax, and the energy is mapped on E = −Σ J e·e over pairs of unit vectors, so a positive J favours parallel spins.", "In a ferrimagnet the Curie–Weiss temperature describes only the susceptibility far above the transition, and says little about the transition itself.", "The Curie–Weiss temperature is much rougher than an ordering temperature, and can have the wrong sign where couplings compete.", "A coupling's neighbours are the number of such pairs that an atom of its first site has, on average.", "An element's sites are numbered as they come in the structure.", "The remaining notes are on the crystal's structure and ground state.", "r²SCAN can give a metal moments that are too large, or that the real one lacks, and can choose the wrong order.", "r²SCAN's large moments on V or Mn made several metals' volumes over 5% too large in our tests."], "caution": "Some of these results are doubtful; see the notes after them.", "values": {"curie_temperature_K": 2380, "mean_field_temperature_K": 3420, "curie_weiss_temperature_K": -3870, "model_keeps_the_order": true, "magnon_bandwidth_meV": 865, "spin_wave_stiffness_meV_Å2": 6220, "exchange_stiffness_pJ_per_m": 39, "mean_spins_with_what_they_induce_μB": {"V1": 2.45, "V2": 2.53, "Mn1": 3.19, "Mn2": 2.89}, "chief_couplings": [{"pair": "V1–Mn1", "distance_Å": 2.58, "neighbours": 4, "spins": "opposed", "J_meV": -152.3}, {"pair": "V2–Mn2", "distance_Å": 2.6, "neighbours": 4, "spins": "opposed", "J_meV": -159.1}, {"pair": "V1–Mn2", "distance_Å": 2.7, "neighbours": 4, "spins": "opposed", "J_meV": -113.4}, {"pair": "Mn1–Mn2", "distance_Å": 2.87, "neighbours": 1, "spins": "parallel", "J_meV": 2.8}, {"pair": "V1–V2", "distance_Å": 2.92, "neighbours": 1, "spins": "parallel", "J_meV": -65.8}, {"pair": "V2–Mn1", "distance_Å": 2.93, "neighbours": 1, "spins": "opposed", "J_meV": -79.9}, {"pair": "V2–Mn1", "distance_Å": 4.29, "neighbours": 4, "spins": "opposed", "J_meV": 19.8}, {"pair": "Mn1–Mn1", "distance_Å": 3.13, "neighbours": 4, "spins": "parallel", "J_meV": 18.2}]}, "structure": {"cell": {"a": 3.129, "c": 14.352}, "sites": [["V", "2a", 0, 0, 0], ["V", "2a", 0, 0, 0.2036], ["Mn", "2a", 0, 0, 0.408], ["Mn", "2a", 0, 0, 0.608], ["Ga", "2a", 0, 0, 0.8064]], "relaxed_in": "r²SCAN", "starting_structure": "a calculated one from the Alexandria database"}, "ground_state": {"method": "r²SCAN", "program": "dft", "energy_above_hull_meV_per_atom": 30, "magnetic_order": "ferrimagnetic"}, "notes_on_the_results": {"notes": ["Its ordering temperature is far above any that has been measured, so it is probably much too high.", "In this calculation it is a metal. The moment on Ga (0.15 μB) counts as induced, and not as a spin. Induced moments are by Hirshfeld's partitioning.", "All of one atom's couplings add up to: V1 +1040, V2 +749, Mn1 +677, Mn2 +992 meV. In such a sum each counts as positive where it favours this order. The model fades them out between 12 and 24 Å, and each sum is of the faded ones, though the chief couplings are given whole. In the model, parallel spins lie 948 meV per spin above this order, with the structure held.", "In the model this order is stable against every small turn, so no spiral, canting or other order lies lower.", "The magnons are from linear spin-wave theory without anisotropy. Their stiffness is the geometric mean of three principal values that run from 3200 to 8700 meV Å². The higher magnons would be broadened by the electrons' spin flips.", "The response is on a k-mesh of 1,600 points, with a smearing of 0.1 eV.", "A metal's distant couplings converge slowly. In our test on 142 metals of up to 16 atoms, by the force theorem, a k-mesh 1.5 times as fine, with the couplings faded out by 36 Å, changed the mean-field temperature by a median 1%. It changed those stiffnesses and magnon speeds that we would give as values by a median 3%, and one in ten by over 14%, and it reversed the order's stability against small turns in 9 of the metals."]}, "run_times": {"this_property": ["r²SCAN single point (5 atoms, 243 k-points, spin-polarised, light settings): 8 s on 4 vCPUs (Intel Xeon).", "r²SCAN single point with exchange couplings (5 atoms, 1,600 k-points, spin-polarised): 15 min on 8 vCPUs (Intel Xeon).", "UppASD, classical Heisenberg Monte Carlo temperature scan with the model's ground state and spin waves (4 spins and 6,605 couplings per cell, supercells of some thousands of spins): 10 min on 4 vCPUs (AMD EPYC).", "Together these used 2.7 vCPU-hours."]}}